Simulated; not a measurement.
{"formula": "Ba2MnSe2F2", "space_group": "P-4m2", "property": "magnetic ground state among collinear orders", "method": {"name": "r²SCAN", "program": "dft", "known_error": "On insulators without a U in our tests, it told rightly whether a magnet has a net moment or is an antiferromagnet in 124 of 135, missed measured ordered moments by 0.4 μB on average, and gave an order to 9 of 22 that really have none. Its competing phases and elements may have used one too. Put on one zero, their energies agreed within 0.13 meV per atom in nine of ten, but about one magnetic run in fifty ended in another state."}, "notes": ["The moments are spins alone, and a site's is that within a sphere whose radius is about 0.4 of its atom's shortest bond."], "caution": "Some of these results are doubtful; see the notes after them.", "values": {"magnetic_order": "antiferromagnetic", "kind_of_order_is_decided_in_this_method": true, "net_moment_μB_per_formula_unit": 0.0, "site_moments_μB": {"Mn": [4.25, -4.25]}, "list_of_orders": [{"order": "the ground state's order (spins opposed in all of the Mn–Mn pairs at 4.25 Å and all at 9.42 Å)", "energy_meV_per_magnetic_atom": -79}, {"order": "spins opposed in all of the Mn–Mn pairs at 4.25 Å and none at 9.42 Å", "energy_meV_per_magnetic_atom": -79}, {"order": "spins opposed in half of the Mn–Mn pairs at 4.25 Å and none at 9.42 Å", "energy_meV_per_magnetic_atom": -40}, {"order": "spins opposed in half of the Mn–Mn pairs at 4.25 Å and all at 9.42 Å", "energy_meV_per_magnetic_atom": -40}, {"order": "parallel spins", "energy_meV_per_magnetic_atom": 0}]}, "structure": {"cell": {"a": 4.242, "c": 9.375}, "sites": [["Ba", "2g", 0, 0.5, 0.3337], ["Mn", "1a", 0, 0, 0], ["Se", "2g", 0, 0.5, 0.8447], ["F", "1c", 0.5, 0.5, 0.5], ["F", "1d", 0, 0, 0.5]], "relaxed_in": "r²SCAN", "starting_structure": "a calculated one from the Open Quantum Materials Database"}, "ground_state": {"method": "r²SCAN", "program": "dft", "energy_above_hull_meV_per_atom": 7}, "notes_on_the_results": {"notes": ["By their coarse meshes of k-points, the list's energies can be several meV off.", "Spins are opposed in all of the Mn–Mn pairs at 4.24 Å and in none at 6.00 Å. The spins form alternating (111) layers, 2.9 Å apart.", "This is the lowest state found from six collinear starts. The list's distances and energies, per Mn, are from rougher runs with fewer k-points, on the structure relaxed from parallel spins. With the two compared states relaxed and with the full k-points, this state lies 83 meV per Mn below parallel spins. The list leaves out further states, from 0.0 up.", "Without a U, the gap in r²SCAN of a compound with moments on an open d shell can be several times too narrow."]}}